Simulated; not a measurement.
{"property": "migration barrier of a dopant or an impurity", "host": "BAs", "host_structure": "zinc-blende", "guest": "Sn", "defect": "interstitial Sn", "charge": 0, "unpaired_electrons": 0, "choice_of_charge": "A rough first look in r²SCAN tried the charges +4, +2 and 0. This one was taken as the lowest of those over part of the gap. It needn't be the stable one at a given Fermi level.", "definition": "The highest point of the lowest path that was found on which the guest can travel without end in at least one direction, counted from the defect's lowest form (a form is a relaxed local minimum), at a fixed charge and spin. As for diffusion in equilibrium, the path needn't pass through that form, though a guest that starts there has to get out of it first. The guest may take a host atom's site while that atom stays beside it (within 3.3 Å for the lowest form, unless the path has a lower one, and about 4.7 Å on the way, or 0.3 Å more in the larger cell). It leaves out the energy to form the defect, and any trapping at others.", "method": "Plane-wave PAW DFT in our DFT code, on the host's r²SCAN lattice, with the supercell fixed and all atoms free. Forms were relaxed from many starts and joined by climbing-image elastic bands, in r²SCAN at 420 eV, in 64 sites with 2×2×2 k-points. The search then went on from its low forms and hops in 216 sites with one mean-value k-point. In all it took 341 relaxations and 247 bands in r²SCAN. r²SCAN's barrier is from single points on the deciding structures, at 520 eV with 2×2×2 k-points. HSE06's adds to each of those the change from r²SCAN to HSE06 in the 64-site cell, where both relaxed the forms and the bands. HSE06 had no search of its own. The barrier has no spin polarisation. Single points at 420 eV, with the searches' k-points, then tested the lowest form and the highest saddle against r²SCAN's triplet and, if that lay under 2.5 eV above, against a start with opposite spins. Warnings about magnetism can come from those. There is no zero-point, thermal, spin–orbit or added dispersion term.", "known_errors": "Against measured barriers of interstitials, r²SCAN missed 13 in covalent semiconductors, mostly silicon, by 0.11 eV on average (at worst 0.75 too low); 5 of H, Li and He in TiO₂, SnO₂ and In₂O₃ by 0.42 eV on average (at worst 1.15 too low); and 10 loosely measured ones, most in nitrides, by 0.43 eV on average (at worst 1.15 too low). HSE06 did about as well. None was of a halogen or in HfO₂, ZrO₂ or Al₂O₃, and a measured barrier can include trapping or be along a harder direction. The search can miss a lower form or path. A second one, with other random starts and twice the effort, moved 3 of 97 barriers by over 0.1 eV. VASP, on the same structures, came within 0.02 eV of 18 r²SCAN barriers of closed-shell defects in hosts with a gap, on average, and 0.11 at worst.", "migration_barrier_eV": {"r2SCAN": 2.75, "HSE06": 2.85}, "r2SCAN_barrier_is_for_travel": "in all three dimensions", "directions": {"about": "These are r²SCAN's as relaxed, and those by extent count from form A. Directions and planes are in the conventional cell, and stand for their equivalents, which together may span more dimensions than one path does. All but the lowest had a lighter search, and so are upper bounds.", "r2SCAN_barriers_by_extent_of_travel_eV": {"in all three dimensions": 2.71}}, "path": {"about": "Structures and energies here are r²SCAN's as relaxed, before the final single points, and energies count from form A. A letter stands for all of a form's copies by symmetry, and a hop may be taken either way. Up to five of the lowest forms are listed, with those on the path. Other atoms than those named may lie well off their sites.", "forms": {"A": {"r2SCAN_energy_eV": 0.0, "is": "Sn 0.6 Å from a site of B, with a displaced B atom 2.3 Å from it. Nearest to the guest are 1 B at 2.32 Å, 3 As at 2.44 to 2.46 Å and 1 As at 2.72 Å."}, "B": {"r2SCAN_energy_eV": 0.64, "is": "Sn on a site of B, with a displaced B atom 2.8 Å from it. Nearest to the guest are 4 As at 2.45 to 2.46 Å and 2 B at 2.72 to 2.80 Å."}, "C": {"r2SCAN_energy_eV": 0.77, "is": "Sn on a site of B, with a displaced B atom 3.0 Å from it. Nearest to the guest are 4 As at 2.42 to 2.44 Å."}, "D": {"r2SCAN_energy_eV": 0.89, "is": "Sn on a site of B, with a displaced B atom 2.6 Å from it. Nearest to the guest are 4 As at 2.43 to 2.47 Å and 1 B at 2.65 Å."}, "E": {"r2SCAN_energy_eV": 0.9, "is": "Sn on a site of B, with a displaced B atom 2.1 Å from it. Nearest to the guest are 1 B at 2.09 Å and 3 As at 2.44 to 2.47 Å."}, "F": {"r2SCAN_energy_eV": 1.25, "is": "Sn 0.8 Å from a site of As, with a displaced As atom 2.8 Å from it. Nearest to the guest are 3 B at 2.19 to 2.23 Å, 1 B at 2.43 Å and 1 As at 2.68 Å."}, "G": {"r2SCAN_energy_eV": 1.28, "is": "Sn on a site of As, with a displaced As atom 2.5 Å from it. Nearest to the guest are 3 B at 2.18 to 2.24 Å, 1 As at 2.52 Å and 1 B at 2.61 Å."}, "H": {"r2SCAN_energy_eV": 1.76, "is": "Sn between the sites, with a displaced As atom 2.6 Å from it. Nearest to the guest are 1 B at 2.10 Å, 2 B at 2.37 to 2.39 Å and 2 As at 2.49 to 2.57 Å."}}, "hops": [{"hop": 1, "between": ["A", "B"], "largest_moves": "B by 1.2 Å and Sn by 0.6 Å", "r2SCAN_energies_along_it_eV": [0.0, 0.24, 0.49, 1.06, 0.63]}, {"hop": 2, "between": ["H", "B"], "largest_moves": "B by 1.8 Å, Sn by 1.5 Å and As by 1.1 Å", "r2SCAN_energies_along_it_eV": [1.76, 1.85, 2.34, 2.71, 2.04, 0.98, 0.65, 0.63], "is_the_highest": true}, {"hop": 3, "between": ["F", "H"], "largest_moves": "As by 1.1 Å and Sn by 0.4 Å", "r2SCAN_energies_along_it_eV": [1.25, 1.49, 1.92, 1.82, 1.81]}, {"hop": 4, "between": ["G", "F"], "largest_moves": "B by 1.1 Å, B by 0.9 Å and Sn by 0.5 Å", "r2SCAN_energies_along_it_eV": [1.28, 1.62, 2.32, 1.74, 1.25]}, {"hop": 5, "between": ["G", "G"], "largest_moves": "B by 1.2 Å", "r2SCAN_energies_along_it_eV": [1.28, 1.86, 2.09, 2.18, 1.79, 1.33]}], "a_sequence_of_hops_that_repeats": [1, 2, 3, 4, 5, 4, 3, 2, 1], "at_the_highest_saddle": "Nearest to the guest are 1 B at 2.34 Å, 4 As at 2.41 to 2.64 Å and 1 B at 2.78 Å."}, "other_spins_with_energies_over_this_lowest_form": [{"unpaired_electrons": 2, "lowest_form_eV": {"r2SCAN_in_the_smaller_cell": 0.57}, "top_of_its_path_eV": {"r2SCAN_in_the_smaller_cell": 2.91}}], "r2SCAN_as_relaxed_by_sites_in_the_supercell_eV": {"64": 2.56, "216": 2.71, "64, for the larger cell's form and saddle": 2.56}, "structures": {"about": "The cells are the host's r²SCAN ones. The atoms are those within 4.5 Å of the guest, in Å from it, as r²SCAN relaxed them. The saddle needn't lie beside the lowest form.", "space_group": "F-43m (216)", "conventional_cell_ang": [[4.784, 0.0, 0.0], [0.0, 4.784, 0.0], [0.0, 0.0, 4.784]], "supercell_ang": [[0.0, -14.351, 0.0], [-14.351, 0.0, 0.0], [0.0, 0.0, -14.351]], "lowest_form": ["Sn 0.00 0.00 0.00", "B 0.51 1.60 -1.60", "As 1.24 0.99 1.86", "As 1.24 -1.86 -0.99", "As -2.11 0.89 -0.89", "As -1.43 -1.64 1.64", "B -0.95 2.00 -2.01", "B 2.40 -0.54 -2.06", "B 2.40 2.06 0.54", "As 1.22 0.69 -3.20", "As 1.22 3.21 -0.69", "B -0.18 2.03 2.89", "B -0.18 -2.89 -2.03", "B -2.84 2.07 0.51", "B -2.84 -0.51 -2.07", "As 3.44 0.75 -0.75", "B 2.27 -0.43 2.88", "B 2.27 -2.89 0.43", "As -1.40 3.15 1.60", "As -1.40 -1.60 -3.15", "B -2.60 -0.42 2.83", "B -2.60 -2.83 0.42", "B -0.20 -2.82 2.82", "As 3.41 -1.62 1.62", "As -3.87 0.77 1.68", "As -3.87 -1.69 -0.77", "As -1.38 0.77 4.01", "As -1.38 -4.02 -0.78", "B -0.17 -0.40 -4.33", "B -0.17 4.33 0.40", "As 1.01 -1.62 4.01", "As 1.01 -4.01 1.62"], "highest_saddle": ["Sn 0.00 0.00 0.00", "B 2.05 -0.86 0.72", "As -1.06 1.50 -1.56", "As -0.96 -1.65 1.60", "As 1.86 1.23 1.33", "As 1.84 -1.36 -1.31", "B 1.07 -1.84 1.79", "B -2.03 2.43 0.00", "B -2.00 -0.09 2.50", "B -2.04 -0.05 -2.47", "B -2.01 -2.54 0.05", "B 0.45 2.36 2.44", "B 0.44 -2.48 -2.40", "B 0.47 2.45 -2.49", "As -3.14 1.12 1.21", "As -3.14 -1.26 -1.17", "B 2.89 2.38 0.00", "B 2.90 -0.03 -2.43", "As -0.75 3.54 1.20", "As -0.75 1.13 3.61", "As -0.75 -1.24 -3.59", "As -0.75 -3.66 -1.17", "B 3.02 0.04 2.61", "B 3.00 -2.64 -0.06", "As 1.65 3.55 -1.19", "As 1.65 1.15 -3.60", "As 1.73 -1.18 3.62", "As 1.72 -3.68 1.15", "B -4.34 -0.06 0.02", "As 4.05 1.14 -1.18", "As 4.09 -1.22 1.21"]}, "warnings_in_any_run_including_those_set_aside": {"cutoff_below_recommended": "The cutoff of 420 eV is below the recommended 500 eV.", "neb_end_point": "The last end point has a residual force of 0.151 eV/Å, so the barrier from this end point is underestimated.", "barrier_in_doubt": "The path is highest at an end point, so it has no barrier, to the accuracy of force_tolerance.", "lost_moment": "An atom or the cell lost its initial magnetic moment.", "changed_spin": "The magnetic moment of an atom or the cell changed by 0.1 Bohr magnetons between two SCF runs.", "neb_electronic_states": "The barrier may be based on energies from two different electronic states."}, "run_times": ["a first look at one charge, with several r²SCAN relaxations side by side, in our DFT code (65 atoms): 477 s on 16 vCPUs (AMD EPYC).", "a stretch of the search, which is many r²SCAN relaxations and elastic bands, in our DFT code, 20 runs (65 to 217 atoms): 1,389 to 7,195 s each on 16 vCPUs (AMD EPYC, Intel Xeon).", "r²SCAN single point, in our DFT code, 6 runs (65 atoms): 26 to 65 s each on 16 vCPUs (AMD EPYC, Intel Xeon).", "r²SCAN single point, at the higher cutoff and on the finer mesh, in our DFT code, 3 runs (217 atoms): 212 to 233 s each on 16 vCPUs (AMD EPYC).", "relaxations in r²SCAN and then in HSE06, in our DFT code (65 atoms): 149 s on 16 vCPUs (AMD EPYC).", "elastic bands in r²SCAN and then in HSE06, with their ends' relaxations, in our DFT code, 2 runs (65 atoms): 1,496 to 1,571 s each on 16 vCPUs (AMD EPYC).", "HSE06 single point, in our DFT code (65 atoms): 87 s on 16 vCPUs (AMD EPYC).", "r²SCAN single points that test a closed shell against spin-polarised states, in our DFT code (217 atoms): 367 s on 16 vCPUs (AMD EPYC).", "r²SCAN and HSE06 single points that test a closed shell against spin-polarised states, in our DFT code, 2 runs (65 atoms): 584 to 654 s each on 16 vCPUs (AMD EPYC)."]}